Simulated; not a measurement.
{"formula": "C2HCl5", "space_group": "P2_1/c", "property": "electric field gradients and quadrupole couplings", "method": {"name": "r²SCAN+rVV10", "program": "dft", "known_error": "In our tests on 74 crystals, 83 quadrupole couplings of various elements lay typically 10% from the measured ones, and within 25% four times in five, though small ones can be far off."}, "notes": ["The gradients are for atoms at rest. Vzz is the tensor's principal value of largest size. A coupling is the size of eQVzz/h, for the isotope's tabulated quadrupole moment Q (Stone, IAEA, INDC(NDS)-0833, 2021). A site's number counts its element's sites in the structure's order.", "Our tests had no ²H. Where water or a CH₃, NH₃ or NH₄ group turns, a measured coupling is an average, and can be far smaller.", "The remaining notes are on the crystal's structure and ground state.", "In a crystal of molecules, the gap in r²SCAN+rVV10 was typically 35 to 45% narrower than by G₀W₀ in our tests."], "values": {"sites": {"C1": {"Vzz_1e21_V_per_m2": -3.75, "asymmetry": 0.59}, "C2": {"Vzz_1e21_V_per_m2": -2.41, "asymmetry": 0.05}, "H": {"Vzz_1e21_V_per_m2": 2.6, "asymmetry": 0.0, "isotope": "2H", "quadrupole_coupling_size_MHz": 0.18, "highest_NQR_line_MHz": 0.135}, "Cl1": {"Vzz_1e21_V_per_m2": 38.9, "asymmetry": 0.02, "Vzz_axis": "towards a neighbouring C", "isotope": "35Cl", "quadrupole_coupling_size_MHz": 76.9, "highest_NQR_line_MHz": 38.5}, "Cl2": {"Vzz_1e21_V_per_m2": 38.9, "asymmetry": 0.04, "Vzz_axis": "towards a neighbouring C", "isotope": "35Cl", "quadrupole_coupling_size_MHz": 76.8, "highest_NQR_line_MHz": 38.4}, "Cl3": {"Vzz_1e21_V_per_m2": 39.8, "asymmetry": 0.02, "Vzz_axis": "towards a neighbouring C", "isotope": "35Cl", "quadrupole_coupling_size_MHz": 78.6, "highest_NQR_line_MHz": 39.3}, "Cl4": {"Vzz_1e21_V_per_m2": 39.9, "asymmetry": 0.02, "Vzz_axis": "towards a neighbouring C", "isotope": "35Cl", "quadrupole_coupling_size_MHz": 78.9, "highest_NQR_line_MHz": 39.4}, "Cl5": {"Vzz_1e21_V_per_m2": 39.8, "asymmetry": 0.03, "Vzz_axis": "towards a neighbouring C", "isotope": "35Cl", "quadrupole_coupling_size_MHz": 78.6, "highest_NQR_line_MHz": 39.3}}}, "structure": {"cell": {"a": 6.425, "b": 11.295, "c": 9.338, "beta": 108.82}, "sites": [["C", "4e", 0.1252, 0.1548, 0.2667], ["C", "4e", 0.3354, 0.165, 0.2209], ["H", "4e", 0.1478, 0.2076, 0.3683], ["Cl", "4e", 0.0771, 0.0065, 0.3085], ["Cl", "4e", 0.1055, 0.7114, 0.3779], ["Cl", "4e", 0.3087, 0.0856, 0.0528], ["Cl", "4e", 0.3838, 0.1824, 0.6961], ["Cl", "4e", 0.4392, 0.6084, 0.1291]], "relaxed_in": "r²SCAN+rVV10", "starting_structure": "a measured one from the Crystallography Open Database"}, "ground_state": {"method": "r²SCAN+rVV10", "program": "dft", "energy_above_hull_meV_per_atom": 42, "magnetic_order": "none"}, "notes_on_the_results": {"notes": ["By Löwdin's projections, Cl3's p orbital along the axis of Vzz holds 1.22 electrons, and the two across it 1.94 each on average; Cl4's p orbital along the axis of Vzz holds 1.22 electrons, and the two across it 1.94 each on average; Cl5's p orbital along the axis of Vzz holds 1.22 electrons, and the two across it 1.94 each on average. These counts move charge from anions to cations, so they compare only between sites with like neighbours, and to about 0.03 electron. In our tests such counts followed large changes of a gradient, but not always those of about 10%."]}, "run_times": {"this_property": ["r²SCAN+rVV10 single point with electric field gradients (32 atoms, 60 k-points): 8 s on 16 vCPUs (AMD EPYC).", "r²SCAN+rVV10 single point (32 atoms, 60 k-points): 12 s on 16 vCPUs (AMD EPYC).", "Together these used 5.3 vCPU-minutes."]}}